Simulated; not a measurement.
{"formula": "BaY2Se4", "space_group": "Cmcm", "property": "electric field gradients and quadrupole couplings", "method": {"name": "r²SCAN+rVV10", "program": "dft", "known_error": "In our tests on 74 crystals, 83 quadrupole couplings of various elements lay typically 10% from the measured ones, and within 25% four times in five, though small ones can be far off."}, "notes": ["The gradients are for atoms at rest. Vzz is the tensor's principal value of largest size. A coupling is the size of eQVzz/h, for the isotope's tabulated quadrupole moment Q (Stone, IAEA, INDC(NDS)-0833, 2021). A site's number counts its element's sites in the structure's order.", "The remaining notes are on the crystal's structure and ground state.", "The gap in r²SCAN+rVV10 is typically 20 to 30% too narrow, by our tests."], "caution": "The crystal's structure or ground state is in some doubt; see the notes after the results.", "values": {"sites": {"Ba": {"Vzz_1e21_V_per_m2": 7.29, "asymmetry": 0.08, "Vzz_axis": "along c", "isotope": "137Ba", "quadrupole_coupling_size_MHz": 41.6, "highest_NQR_line_MHz": 20.8}, "Y": {"Vzz_1e21_V_per_m2": -4.96, "asymmetry": 0.36}, "Se1": {"Vzz_1e21_V_per_m2": 4.78, "asymmetry": 0.62}, "Se2": {"Vzz_1e21_V_per_m2": -4.02, "asymmetry": 0.23}, "Se3": {"Vzz_1e21_V_per_m2": -4.34, "asymmetry": 0.01}}}, "structure": {"cell": {"a": 4.185, "b": 13.632, "c": 14.139}, "sites": [["Ba", "4c", 0, 0.1102, 0.25], ["Y", "8f", 0, 0.3651, 0.0666], ["Se", "4a", 0, 0, 0], ["Se", "4c", 0, 0.4352, 0.25], ["Se", "8f", 0, 0.2681, 0.6124]], "relaxed_in": "r²SCAN+rVV10", "starting_structure": "a calculated one from the Alexandria database"}, "ground_state": {"method": "r²SCAN+rVV10", "program": "dft", "energy_above_hull_meV_per_atom": 27, "magnetic_order": "none"}, "notes_on_the_results": {"notes": ["The remaining notes are on the crystal's structure and ground state.", "The crystal lies 27 meV per atom above another structure of this formula, one from the Materials Project in space group Pnma."]}, "run_times": {"this_property": ["r²SCAN+rVV10 single point with electric field gradients (14 atoms, 96 k-points): 39 s on 4 vCPUs (AMD EPYC)."]}}